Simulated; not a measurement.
{"formula": "SrRhF6", "space_group": "R-3", "property": "phonon spectrum", "method": {"name": "harmonic phonons by finite displacements in r²SCAN", "program": "Our DFT code for the forces and phonopy 4.13 for the interpolation, with our own scripts for the force constants and sums", "known_error": "In our tests of r²SCAN, 11 of 136 crystals with a measured structure had an imaginary mode, and in 7 crystals whose lowest mode was at 20i to 73i cm⁻¹, VASP's lay within 9 cm⁻¹ of it."}, "notes": ["The force constants are from frozen waves at 4 distinct wavevectors, on a superlattice that is at least 10 Å across.", "The LO–TO splitting is from Born charges and ε∞ found by perturbation theory in our DFT code with PBEsol+U, on the crystal as relaxed in PBEsol+U, with a U of 3.5 eV on Rh, so the longitudinal modes and the highest frequency are less sure than the rest.", "The optical frequencies at Γ are without the shift of the longitudinal modes.", "The zone's boundary is listed only where a wave doubles the cell.", "The dispersion's lines are in the reciprocal axes of the conventional cell, and run from Γ up to the wave that doubles the primitive cell. A point with * is interpolated, which is least sure for the lowest branches, and can make a real mode imaginary. At ζ = 0 the longitudinal modes have their shift for that direction.", "A negative frequency is an imaginary one.", "Wavevectors q are in the reciprocal axes of the conventional cell.", "The remaining notes are on the crystal's structure and ground state.", "r²SCAN can choose the wrong magnetic order, or give one to a crystal that really has none."], "caution": "Some of these results are doubtful; see the notes after them.", "values": {"has_imaginary_modes": true, "most_imaginary_frequency_cm-1": -34, "most_imaginary_at": "q = (1/2, 0, 1/2)", "highest_frequency_cm-1": 654, "optical_frequencies_at_gamma_cm-1": [98, 98, 124, 124, 130, 159, 198, 198, 238, 242, 242, 262, 280, 310, 310, 389, 389, 564, 564, 577, 600], "highest_longitudinal_frequency_at_gamma_cm-1": 654, "frequencies_at_zone_boundary_cm-1": {"q = (1/2, 0, 1/2)": [-34, 4, 47, 81, 91, 97, 122, 136, 187, 198, 214, 224, 243, 245, 266, 271, 306, 319, 348, 414, 576, 578, 591, 631], "q = (0, 0, 3/2)": [11, 11, 49, 78, 78, 106, 121, 121, 178, 204, 204, 232, 232, 264, 264, 286, 309, 309, 348, 348, 575, 575, 590, 654], "q = (0, 1/2, 1)": [12, 38, 44, 69, 84, 132, 133, 137, 138, 209, 215, 216, 235, 252, 266, 279, 309, 311, 384, 439, 575, 579, 590, 603]}, "dispersion_cm-1": {"(ζ, 0, 0)": {"ζ = 0": [0, 0, 0, 98, 98, 124, 130, 157, 159, 198, 201, 238, 242, 242, 262, 280, 310, 322, 389, 389, 564, 577, 600, 640], "ζ = 3/8*": [-24, 37, 42, 75, 91, 104, 131, 134, 183, 199, 210, 227, 242, 248, 266, 274, 308, 315, 366, 405, 575, 580, 592, 630], "ζ = 1/2*": [-30, 31, 38, 79, 92, 97, 128, 133, 180, 200, 215, 223, 242, 249, 266, 273, 307, 312, 370, 406, 578, 581, 591, 623], "ζ = 3/4*": [-18, 30, 39, 76, 89, 96, 123, 135, 175, 198, 211, 237, 240, 247, 265, 280, 309, 311, 373, 383, 569, 586, 592, 630], "ζ = 9/8*": [21, 32, 41, 75, 86, 102, 124, 130, 178, 200, 205, 235, 242, 250, 264, 287, 308, 309, 360, 373, 572, 575, 593, 645], "ζ = 3/2": [12, 38, 44, 69, 84, 132, 133, 137, 138, 209, 215, 216, 235, 252, 266, 279, 309, 311, 384, 439, 575, 579, 590, 603]}, "(ζ, ζ, 0)": {"ζ = 0": [0, 0, 0, 98, 98, 124, 130, 157, 159, 198, 201, 238, 242, 242, 262, 280, 310, 322, 389, 389, 564, 577, 600, 640], "ζ = 1/6*": [-11, 31, 46, 76, 89, 114, 131, 135, 181, 200, 206, 231, 243, 246, 266, 275, 309, 318, 372, 396, 576, 578, 594, 634], "ζ = 1/4*": [-24, 26, 33, 87, 88, 98, 130, 133, 182, 204, 207, 225, 243, 250, 266, 274, 307, 313, 366, 407, 577, 585, 592, 622], "ζ = 7/24*": [-30, 28, 30, 89, 89, 96, 128, 133, 179, 206, 208, 222, 243, 253, 266, 275, 307, 311, 367, 414, 576, 589, 592, 614], "ζ = 1/3*": [-30, 28, 30, 86, 93, 97, 128, 134, 174, 207, 210, 220, 241, 255, 266, 275, 307, 309, 371, 421, 575, 591, 593, 606], "ζ = 1/2": [12, 38, 44, 69, 84, 132, 133, 137, 138, 209, 215, 216, 235, 252, 266, 279, 309, 311, 384, 439, 575, 579, 590, 603]}, "(0, 0, ζ)": {"ζ = 0": [0, 0, 0, 98, 98, 124, 124, 159, 163, 198, 198, 238, 242, 242, 263, 302, 310, 310, 389, 389, 564, 564, 600, 654], "ζ = 3/8*": [16, 16, 24, 91, 91, 126, 126, 139, 178, 198, 198, 240, 241, 241, 263, 300, 310, 310, 383, 383, 566, 566, 598, 654], "ζ = 3/4*": [27, 27, 43, 79, 79, 117, 127, 127, 183, 199, 199, 238, 238, 248, 263, 296, 309, 309, 368, 368, 570, 570, 595, 654], "ζ = 9/8*": [23, 23, 51, 76, 76, 106, 124, 124, 181, 202, 202, 234, 234, 258, 264, 290, 309, 309, 354, 354, 574, 574, 591, 654], "ζ = 3/2": [11, 11, 49, 78, 78, 106, 121, 121, 178, 204, 204, 232, 232, 264, 264, 286, 309, 309, 348, 348, 575, 575, 590, 654]}}, "density_of_states": {"bin_width_cm-1": 40, "percent_of_modes": [9, 4, 10, 9, 5, 13, 15, 9, 0, 5, 3, 0, 0, 0, 13, 4, 0], "percent_imaginary": 2.3}, "mean_frequency_cm-1": null, "zero_point_energy_meV_per_atom": null, "vibrational_entropy_J_per_K_mol_atoms": null, "isochoric_heat_capacity_J_per_K_mol_atoms": null}, "structure": {"cell": {"a": 5.316, "c": 15.145}, "sites": [["Sr", "3a", 0, 0, 0], ["Rh", "3b", 0, 0, 0.5], ["F", "18f", 0.0284, 0.3039, 0.4254]], "relaxed_in": "r²SCAN", "starting_structure": "a calculated one from the Alexandria database"}, "ground_state": {"method": "r²SCAN", "program": "our DFT code", "energy_above_hull_meV_per_atom": 36, "magnetic_order": "ferromagnetic", "kind_of_order_is_decided_in_this_method": false}, "notes_on_the_results": {"notes": ["There are imaginary modes at 1 of the 4 wavevectors that were calculated. The lowest calculated mode is 34i cm⁻¹ at q = (1/2, 0, 1/2). It has 65% of its kinetic energy on F and 35% on Sr. F moves furthest. So the crystal would distort at 0 K, unless zero-point motion prevents it. Heat can make such a structure stable, which harmonic phonons can't show.", "The sums over the modes don't count as values, since they need every mode to be real. With every imaginary mode, which is 2.3% of all, taken as a real one of the same size, the sums over the zone give a mean frequency of 260 cm⁻¹, a zero-point energy of 48.3 meV per atom, and at 298 K an entropy of 30.0 and a heat capacity of 21.2 J/(K·mol of atoms). The lowest gap in the spectrum runs from 50 to 69 cm⁻¹.", "The forces are those of its calculated ferromagnetic order at 0 K.", "The remaining notes are on the crystal's structure and ground state.", "The crystal lies 36 meV per atom above another structure of this formula, one built by analogy with a form of BaIrF₆, in space group R-3 too but with its atoms arranged differently.", "Another structure of this formula, one from the Materials Project in space group R-3m, lies 30 meV per atom below the crystal.", "The magnetic order is undecided, since the lowest states are too close to rank with confidence.", "The gap depends on the order: in r²SCAN and on the same k-points, another state, with opposed spins and no net moment, has a gap that is 0.13 eV wider.", "Without a U, the gap in r²SCAN of a compound with moments on an open d shell can be several times too narrow.", "The ground state leaves out spin–orbit coupling, which is strong on Rh, and can change or remove the moments, and with them the order and any gap."]}, "run_times": {"this_property": ["Our DFT code, r²SCAN single point, 43 runs (spin-polarised): from 7 s (8 atoms, 8×8×8 k-mesh) to 1.8 min (16 atoms, 256 k-points) on 16 vCPUs (AMD EPYC), summing to 40 min.", "Our DFT code, PBEsol+U single point, 5 runs (8 atoms, spin-polarised): from 4 s (50 k-points, light settings) to 13 s (7×7×7 k-mesh) on 4 vCPUs (AMD EPYC), summing to 37 s.", "Our DFT code, PBEsol+U search for the lowest filling of the orbitals, 2 runs (8 atoms, 25 k-points, spin-polarised, light settings): 3 to 17 s each on 4 vCPUs (AMD EPYC).", "Our DFT code, PBEsol+U relaxation (8 atoms, 98 k-points, spin-polarised, 8 steps): 21 s on 4 vCPUs (AMD EPYC).", "Our DFT code, PBEsol+U single point with band energies, 2 runs (8 atoms, 7×7×7 k-mesh, spin-polarised): 17 s (bands at 56 k-points) and 19 s (bands at 91 k-points) on 4 vCPUs (AMD EPYC).", "Our DFT code, PBEsol+U DFPT permittivity and Born charges with their ground state (8 atoms, 200 k-points, further k-points of its own for the field's response, spin-polarised): 24 s on 16 vCPUs (AMD EPYC).", "phonopy, phonon spectrum and thermal properties from given force constants (8 atoms): 3 s on 4 vCPUs (Intel Xeon).", "phonopy, phonon density of states from given force constants (8 atoms): 2 s on 4 vCPUs (Intel Xeon).", "phonopy, phonon dispersion from given force constants (8 atoms): 2 s on 4 vCPUs (Intel Xeon).", "Together these used 11 vCPU-hours."]}}